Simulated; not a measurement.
{"property": "binding of a point defect to a dislocation", "host": "Si", "host_structure": "diamond-cubic", "dislocation": "30° Shockley partial", "burgers_vector": "1/6⟨112⟩, 2.22 Å long", "line": "⟨110⟩", "glide_plane": "{111}", "form": "glide set, with its core atoms paired along the line", "defect": "interstitial Au", "series": ["Interstitials at the 30° Shockley partial in Si, by defect", "Interstitial Au at the dislocations of Si, by dislocation", "Interstitial Au at the 30° Shockley partial in diamond-cubic elements, by host"], "definition": "The defect's energy in the perfect crystal less that at its best place found at the core, each over the same cell without it, so that a positive value means attraction. The defect is defined by the atoms added and removed, and may take any shape. The main value has the Fermi level at the middle of each method's own gap, and on each side the charge that HSE06 makes stable there, among those found. The cores' own bands keep their filling.", "cell": "A periodic cell of 576 atoms, 15.4 Å long along the line, has two straight dislocations of opposite sign, joined by a ribbon of intrinsic stacking fault. Each lies 18 Å from the nearest other, and the cell was strained to cancel its mean stress, except along the line. One dislocation takes the defect.", "method": "Plane-wave PAW DFT in our DFT code, at 0 K, with no vibrations or spin–orbit coupling. Every run has a cutoff of 330 eV (the middle of its fade, and below the program's default for many elements) and Gaussian smearing of 0.01 eV. r²SCAN relaxed the structures, at its own lattice. The values in HSE06 and a dielectric-dependent r²SCAN hybrid (8.5% exact exchange, which is 1/ε∞ in r²SCAN) are single points on those. Each supercell's energy follows our DFT code's search for lower electronic states, magnetic ones included. The reference is a perfect supercell of 576 atoms with the same length along the line. Forces are under 0.02 eV/Å, at the k-point (¼, ¼, ¼). Charged cells have Kumagai and Oba's correction, with r²SCAN's static permittivity (a mean of 11.7), and the two cells are aligned by the potential at the atoms farthest from the cores. A charge counts only where our own test finds its carriers bound to the defect, and not spread through the cell or along a core. A carrier that only a hybrid's own relaxation would trap is missed.", "search": "At the core the learned potential PET-MAD made 96 relaxations, from unlike hollows and other places and from random leaps. At each charge of the main search another learned potential relaxed 76 starts. In 168 more in all, the interstitial had changed places with a near atom. DFT relaxed 15 structures: the lowest of those, and at other charges its own lowest. The perfect crystal was searched likewise, with 14 in DFT.", "known_errors": "This kind of calculation missed its small check against measurements. In Si, r²SCAN binds neutral O 44% and neutral B 90% more strongly than measured, and neutral Au 53% more weakly, though measurements average over sites. A weaker check of sites, mostly against images of nitride alloys, passed with 9 of 10: in eight cases in GaN, AlN and diamond (four from one experiment) r²SCAN puts the solute on the observed side of the core, as its size alone would, and in GaN it picks the dislocation that gathers more Al, but not the one that gathers more Mg. Binding energies in other hosts, and the charge levels, are unchecked. In 15 repeats, a cell with 1.8 times the atoms changed r²SCAN's binding by 0.025 eV (3%) on average, and by up to 0.08 eV (20%) for a charged dopant in GaAs. In 5, a longer line changed it by 0.016 eV (1%) on average. In 29 random cases, two searches from different seeds, one twice as wide and neither with exchanges of atoms, gave main values within 0.05 eV in 25. For a vacancy and an interstitial in SiC they differed by 0.6 and 0.7 eV (19 and 66%). In 6 cases the energy at some charge differed by over 0.1 eV, so the other charges and the levels are less sure. On 67 bindings in 14 semiconductors, r²SCAN in VASP differed by 0.024 eV (2%) on average, and at most by 0.18 eV (43%), for Cu in InP. That leaves out five in which VASP ended in another spin state, and those in which it gave no value. In 58 tests of r²SCAN, PBEsol and RPBE on small cells, these settings gave forces within 0.5% of those at 600 eV with the default cores.", "charge": {"at_the_core": 1, "in_the_perfect_crystal": 1}, "binding_energy_eV": {"r²SCAN": 1.47, "HSE06": 1.44, "dielectric-dependent r²SCAN hybrid": 1.42}, "agreement": "All find attraction. They span 0.05 eV, or 3% of their mean size.", "by_charge": {"+3": {"r²SCAN at the core": "leaves holes in a band", "r²SCAN in the perfect crystal": "not calculated"}, "+1": {"r²SCAN at the core": "6 Si at 2.52–3.14 Å, 0.0 μB", "r²SCAN in the perfect crystal": "6 Si at 2.45 Å, 0.0 μB", "binding_eV": {"r²SCAN": 1.47, "HSE06": 1.44}}, "0": {"r²SCAN at the core": "6 Si at 2.52–3.10 Å, 1.0 μB", "r²SCAN in the perfect crystal": "10 Si at 2.49–2.81 Å, 1.0 μB", "binding_eV": {"r²SCAN": 1.83, "HSE06": 1.84}}, "−1": {"r²SCAN at the core": "8 Si at 2.56–3.13 Å, 0.0 μB", "r²SCAN in the perfect crystal": "5 Si at 2.29–2.59 Å, 0.0 μB", "binding_eV": {"r²SCAN": 1.92, "HSE06": 1.88}}, "−3": {"r²SCAN at the core": "leaves electrons in a band", "r²SCAN in the perfect crystal": "leaves electrons in a band"}}, "charge_levels": {"about": "Transitions between the charges that count, in eV above the perfect crystal's valence edge, so with no shallow, hydrogen-like ones. HSE06 has only the charges that r²SCAN makes stable in or near its gap, at the core or in the crystal. The core's are given only within the window in which the clean core stays neutral, as judged by the clean array's bands and by opening a bond to trap two carriers.", "r²SCAN": {"crystal's_gap": 0.77, "in_the_perfect_crystal": {"+1/0": 0.68, "0/−1": 0.7}, "window": [0.14, 0.73], "at_the_core": {"+1/0": 0.31, "0/−1": 0.61}, "binding_eV_with_the_Fermi_level_at_the_window's_ends": [1.47, 1.92]}, "HSE06": {"crystal's_gap": 1.15, "in_the_perfect_crystal": {"+1/−1": 0.95}, "window": [0.16, 1.11], "at_the_core": {"+1/0": 0.59, "0/−1": 0.88}, "binding_eV_with_the_Fermi_level_at_the_window's_ends": [1.44, 1.88]}}, "by_place": {"about": "r²SCAN's binding at each unlike place that it relaxed, with the charge +1 there and in the perfect crystal.", "columns": ["x from the core's middle (Å)", "y", "the clean site's volume (% over the crystal's)", "nearest atoms", "binding (eV)"], "rows": [[0.2, 0.4, 3.7, "6 Si at 2.52–3.14 Å", 1.47], [0.2, -1.2, 3.7, "6 Si at 2.41–2.68 Å", 1.14], [0.0, -1.1, 3.5, "6 Si at 2.35–2.60 Å", 0.84], [0.5, 0.4, 1.2, "6 Si at 2.39–2.79 Å", 0.78]]}, "structures_in_r²SCAN": {"about": "Of the main states. Atoms are given in Å from the guest, with z along the line, and at the core y normal to {111}. The crystal's nearest neighbours are 2.36 Å apart. An interstitial's clean site is the six nearest atoms of the clean cell. A Löwdin charge depends on its basis, and suits only a comparison of the two places.", "clean_core": {"period_ang": 7.7, "in_7.70_ang_of_line": {"rings_of_3_4_5_or_7_atoms": {"5": 3}, "atoms_without_their_four_usual_neighbours": {}}, "shortest_and_longest_bonds_ang": {"Si–Si": [2.31, 2.46]}, "least_and_greatest_bond_angle_deg": [90, 126]}, "at_the_core": {"ang_from_the_core's_middle": 0.5, "side": "level with its middle", "clean_site's_Voronoi_volume_percent_over_the_crystal's": 3.7, "electron's_potential_energy_at_the_clean_site_over_the_far_atoms'_eV": -0.05, "nearest_atoms": "6 Si at 2.52–3.14 Å", "host_atoms_that_moved_over_0.3_bonds": 0, "Lowdin_charge_e": 0.56, "moment_added_to_the_cell_muB": 0.0, "charge_correction_eV": 0.06, "atoms": ["Au 0.00 0.00 0.00", "Si 1.80 -0.66 1.64", "Si -2.02 -0.62 -1.46", "Si -0.02 0.42 -2.57", "Si -0.18 0.40 2.68", "Si 3.00 0.18 -0.29", "Si 2.03 -0.63 -2.31", "Si -3.25 0.18 0.43", "Si -0.08 2.67 -1.90", "Si -2.24 -0.61 2.43", "Si -0.12 2.67 2.09", "Si -1.18 3.32 0.11", "Si 1.59 -3.00 1.26", "Si -1.87 -2.96 -1.10", "Si -0.69 -3.70 0.90", "Si 3.15 2.55 -0.11", "Si -3.37 2.53 0.30"]}, "in_the_perfect_crystal": {"nearest_atoms": "6 Si at 2.45 Å", "host_atoms_that_moved_over_0.3_bonds": 0, "Lowdin_charge_e": 0.77, "moment_added_to_the_cell_muB": 0.0, "charge_correction_eV": 0.06, "atoms": ["Au 0.00 0.00 0.00", "Si -1.81 -1.28 1.04", "Si 1.81 1.28 -1.04", "Si -0.60 -2.13 -1.04", "Si 0.60 2.13 1.04", "Si 1.81 -1.28 -1.05", "Si -1.81 1.28 1.05", "Si 1.65 -1.17 2.85", "Si -1.65 1.17 -2.85", "Si 1.69 1.21 2.91", "Si -0.57 -1.99 2.92", "Si -1.69 -1.21 -2.92", "Si 0.57 1.99 -2.92", "Si 2.82 -1.99 0.96", "Si -2.82 1.99 -0.96"]}}, "run_times": ["r²SCAN relaxation of the host alone in the dipole's cell, with a search for lower electronic states, in our DFT code (576 atoms): 293 s on 32 vCPUs (AMD EPYC).", "a search of a defect's sites and shapes, with the learned potential PET-MAD, 2 runs (576 atoms): 388 to 623 s each on 16 vCPUs (AMD EPYC).", "r²SCAN relaxation of the defect in the dipole's cell, with a search for lower electronic states, in our DFT code, 15 runs (577 atoms): 34 to 62 s each on one H100.", "relaxations with a learned potential, and not DFT, 16 runs (577 atoms): 4 to 24 s each on one shared H100.", "HSE06 single point of the defect in the dipole's cell, with a search for lower electronic states, in our DFT code, 3 runs (577 atoms): 53 to 55 s each on one H100.", "HSE06 single point of the host alone in the dipole's cell, with a search for lower electronic states, in our DFT code (576 atoms): 46 s on one H100.", "r²SCAN relaxation of carriers that the clean core traps, in the dipole's cell, with a search for lower electronic states, in our DFT code, 2 runs (576 atoms): 335 to 360 s each on 32 vCPUs (AMD EPYC).", "dielectric-dependent r²SCAN hybrid single point of the defect in the dipole's cell, with a search for lower electronic states, in our DFT code (577 atoms): 65 s on one H100.", "dielectric-dependent r²SCAN hybrid single point of the host alone in the dipole's cell, with a search for lower electronic states, in our DFT code (576 atoms): 57 s on one H200.", "r²SCAN relaxation of the host alone in the perfect supercell, with a search for lower electronic states, in our DFT code (576 atoms): 321 s on 32 vCPUs (AMD EPYC).", "r²SCAN relaxation of the defect in the perfect supercell, with a search for lower electronic states, in our DFT code, 14 runs (577 atoms): 32 to 75 s each on one H100.", "HSE06 single point of the defect in the perfect supercell, with a search for lower electronic states, in our DFT code, 3 runs (577 atoms): 52 to 58 s each on one H100.", "HSE06 single point of the host alone in the perfect supercell, with a search for lower electronic states, in our DFT code (576 atoms): 47 s on one H100.", "dielectric-dependent r²SCAN hybrid single point of the defect in the perfect supercell, with a search for lower electronic states, in our DFT code (577 atoms): 65 s on one H100.", "dielectric-dependent r²SCAN hybrid single point of the host alone in the perfect supercell, with a search for lower electronic states, in our DFT code (576 atoms): 56 s on one H200."]}